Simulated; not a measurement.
{"formula": "LiPtBi2", "space_group": "P-3m1", "property": "optical response and colour of a metal", "method": {"name": "r²SCAN", "program": "dft", "known_error": "In our tests on 21 metals, its reflectance near 633 nm missed the measured one by 4 percentage points in the median, but by 19 to 28 in copper, TiN and AuAl₂, and in an earlier test by 38 in VN."}, "notes": ["The spectrum is that of independent particles, without local fields or spin–orbit coupling. The free electrons' damping isn't calculated, but taken as 0.1 eV. The transitions between bands are smeared by 0.1 eV, and their lifetimes, which would smooth peaks and dips, are left out.", "A reflectance is a flat surface's at normal incidence, and the colour is that of its mirror reflection in daylight. They and ε are means over polarisations. The film is free-standing and has that mean ε, and the sunlight is AM1.5G. The sphere is far smaller than the wavelength, and a value for a range is a mean over photon energy.", "The lowest plasmon is taken as the first energy at which ε₁ rises through zero with an ε₂ under 2, or under 5 if that zero is sharp. The strongest peak of energy loss can lie far higher. Over 8 eV ε₁ often grazes zero, so the plasmon can be many eV wide, and another zero could have counted. Its energy hasn't been tested against measurement."], "values": {"unscreened_plasma_energy_of_free_electrons_eV": 5.27, "least_unscreened_plasma_energy_over_polarisations_eV": 3.93, "polarisation_of_plasmon_and_onset": "across c", "lowest_plasmon_eV": 14.24, "interband_onset_eV": null, "reflectance_percent": {"450 nm": 60, "550 nm": 66, "633 nm": 65, "650 nm": 64}, "permittivity_at_633_nm": {"ε1": -9.3, "ε2": 25}, "interband_ε2": {"0.5 eV": 30, "0.75 eV": 32, "1 eV": 26, "1.25 eV": 34, "1.5 eV": 34, "2 eV": 24, "3 eV": 9.9, "5 eV": 6.3}, "plasmonic_quality_−ε1/ε2_at_633_nm": 0.36, "colour_CIELAB": {"L*": 84, "a*": -2, "b*": 5, "C*": 5}, "sunlight_absorbed_by_an_opaque_piece_percent": 36, "daylight_through_a_10_nm_film_percent": 21, "width_of_hyperbolic_range_eV": 0.0, "absorption_of_a_small_sphere_in_water_um2_per_um3": {"400 to 700 nm": 17, "700 to 1350 nm": 4.1}, "mean_interband_ε2_from_800_to_2500_nm": 31}, "structure": {"cell": {"a": 4.387, "c": 5.59}, "sites": [["Li", "1a", 0, 0, 0], ["Pt", "1b", 0, 0, 0.5], ["Bi", "2d", "1/3", "2/3", 0.2799]], "relaxed_in": "r²SCAN", "starting_structure": "a calculated one, made by putting other elements into a structure from the Materials Project or the Crystallography Open Database and relaxing it with the learned potential PET-OMat"}, "ground_state": {"method": "r²SCAN", "program": "dft", "energy_above_hull_meV_per_atom": 0, "magnetic_order": "none"}, "notes_on_the_results": {"notes": ["The free electrons' plasma energy is 5.27 eV (5.8 across c and 3.9 along c). The plasmon is given for light polarised across c, where the crystal conducts best. That polarisation's ε₁ first rises through zero at 1.14 eV, but with an ε₂ of 35 that is too damped to count as a plasmon. The lowest zero that is sharp, or has little loss, is the plasmon at 14.24 eV.", "Up to 8 eV, the mean ε₂ of the transitions between bands has local peaks of 33 at 0.6 eV and 38 at 1.4 eV. For light polarised across c, the ε₂ of the transitions between bands is already over 1 at 0.3 eV, the lowest energy that is looked at, so no onset is given. A clear window, in which it stays under 1 just above the plasmon, is looked for only where the plasmon lies under 5 eV.", "At 633 nm, depending on the polarisation, it reflects 68% across c and 59% along c, a contrast of 9 points.", "The absorption of a small sphere of it in water has no strong, clear peak between 0.5 and 5 eV, but rises to 77 μm² per μm³ by 5 eV. The sphere's plasmon needs ε₁ near −3.5 and a small ε₂.", "From 1.29 eV to 1.71 eV, ε₁ is negative for one polarisation and positive for another, and that is the widest of several such stretches. But to count as hyperbolic it has to be larger in size than ε₂ in both, and no such range is 0.05 eV wide. Within that stretch it comes nearest at 1.47 eV, where ε is −11 + 39i across c and 8.2 + 30i along c."]}, "run_times": {"this_property": ["r²SCAN single point with independent-particle optics (4 atoms, 800 k-points, 58 bands, k·p interpolation between the k-points): 50 s on 4 vCPUs (Intel Xeon)."]}}